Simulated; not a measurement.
{"material": "amorphous Si₆₂Al₃₈ oxide", "family": "silicate glasses and oxynitrides", "design": {"base": "Si", "second": "Al", "second_percent": 38, "third": null, "third_percent": 0, "fourth": null, "fourth_percent": 0, "nitrogen": 0}, "nominal_atomic_percent": {"Al": 13.52, "O": 64.41, "Si": 22.06}, "method": "One cell of this glass, which learned potentials quenched from the melt and DFT then relaxed. One cell's values scatter about the glass's. Springs kept the hot anions from pairing. So fast a quench leaves more disorder than a real glass has, and the composition may really crystallise or unmix. VASP then calculated the cells in r²SCAN+rVV10 at one k-point, without spin. A cell counts as relaxed if no force is over 0.15 eV/Å. A learned potential proposes how the ions follow a strain or a field, and directions in which it slides are pinned. That can leave one cell's modulus a fifth too high. The moduli are Voigt's averages, an upper bound. Neighbours are counted within 1.32 times the cation's usual distance to its three nearest anions, and their means are over the cations. The mean bond length averages each kind of bond's median. The formation energy is from the elements' crystals and molecules, whose runs had their own cutoff and k-meshes, with no correction. The electrons' responses are plain r²SCAN's. The spectrum is of independent electrons on a finer mesh, with the empty bands raised by HSE06's shift. Tauc's line is fitted where α is 30,000 to 200,000 per cm, and no gap is given where it ends well below the cells' lowest transitions. The index is at 633 nm, from ε∞ in a finite field, with that spectrum's dispersion.", "check_against_measurements": {"summary": "Against measurements on dense films and bulk glasses of oxides and oxynitrides, this method's mean error, and its root-mean-square error in a change, were: density 1% low and 5% (45 cases); Young's modulus 18% low and 21% (29 cases); index 1% high and 3% (34 cases); dielectric constant κ 3% low and 37% (76 cases); Tauc gap 13% low and 23% (31 cases, and 1 with no value). Over amorphous materials of all sorts, they were 1% high and 2% for 50 bond lengths, and 1% high and 13% for 53 coordination numbers. No formation energy or thermal conductivity was compared.", "properties": {"density": {"bar": "met", "least_change_taken_as_resolved": "12%"}, "Young's modulus": {"bar": "missed, with an error in a change of 21% (23% among films), against a bar of 11% and 64% for predicting no change", "least_change_taken_as_resolved": "26%"}, "refractive index": {"bar": "missed, with an error in a change of 4.1% among films, against a bar of 3.5% and 19% for predicting no change", "least_change_taken_as_resolved": "7%"}, "dielectric constant κ": {"bar": "missed, with an error in a change of 37% (45% among films), against a bar of 15% and 90% for predicting no change", "least_change_taken_as_resolved": "57%"}, "Tauc gap": {"bar": "missed, with an error in a change of 23%, against a bar of 9% and 39% for predicting no change", "least_change_taken_as_resolved": "26%"}, "mean bond length": {"bar": "missed, with an error in a change of 2.7% among films, against a bar of 2% and 22% for predicting no change", "least_change_taken_as_resolved": "4%"}, "mean coordination number": {"bar": "missed, with an error in a change of 13% (15% among films), against a bar of 10% and 69% for predicting no change", "least_change_taken_as_resolved": "17%"}}}, "atoms_in_the_cell": {"Al": 14, "O": 67, "Si": 23}, "density_g_per_cm3": 2.301, "youngs_modulus_gpa": 72.853, "mean_coordination": 4.027, "mean_bond_length_angstrom": 1.674, "formation_energy_ev_per_atom": -3.022, "static_dielectric_constant": 4.399, "refractive_index": 1.487, "tauc_gap_ev": 6.785, "bulk_modulus_gpa": 50.546, "shear_modulus_gpa": 28.915, "electronic_dielectric_constant": 2.187, "hse06_gap_between_levels_at_gamma_ev": 6.0, "failures": [], "structure_from_the_learned_potential": {"cubic_cell_side_angstrom": 11.498, "positions_angstrom": {"Al": [[3.471, 8.481, 0.511], [7.489, 10.848, 5.377], [9.003, 3.853, 10.283], [0.194, 0.686, 6.644], [1.927, 5.463, 6.927], [2.433, 2.07, 6.683], [10.126, 6.206, 9.813], [1.437, 1.79, 3.424], [5.84, 4.641, 1.841], [3.44, 11.434, 11.283], [0.786, 3.784, 5.316], [7.542, 6.054, 0.385], [1.532, 1.683, 9.622], [9.059, 7.187, 6.149]], "O": [[2.916, 2.48, 0.676], [0.827, 6.194, 2.85], [5.537, 7.769, 4.235], [1.271, 1.432, 7.882], [4.718, 5.689, 9.275], [3.223, 0.832, 9.736], [8.759, 5.582, 10.766], [11.116, 10.515, 0.794], [9.109, 0.01, 2.135], [8.724, 2.584, 2.84], [1.13, 5.616, 5.297], [3.403, 4.932, 0.01], [8.342, 10.554, 6.809], [3.93, 8.41, 2.168], [3.351, 6.374, 7.091], [4.488, 8.264, 8.584], [9.438, 5.681, 6.831], [8.058, 0.721, 4.538], [5.977, 5.194, 0.095], [3.072, 6.876, 4.075], [0.545, 8.617, 9.119], [8.114, 0.532, 8.96], [0.52, 1.082, 2.17], [10.967, 3.594, 6.42], [5.014, 5.921, 2.572], [9.526, 8.892, 2.195], [10.562, 8.44, 6.76], [5.646, 1.691, 9.0], [7.692, 3.037, 9.622], [9.363, 3.192, 0.34], [2.406, 6.828, 9.44], [0.452, 5.623, 7.818], [9.502, 7.345, 4.449], [5.158, 3.096, 2.015], [0.601, 1.008, 10.893], [1.839, 8.297, 0.01], [0.633, 10.543, 6.23], [3.159, 1.709, 3.165], [7.357, 7.72, 0.603], [4.1, 9.849, 10.836], [1.192, 1.683, 5.289], [1.057, 4.276, 0.979], [6.555, 9.216, 10.029], [0.865, 3.562, 3.526], [0.057, 6.537, 10.682], [10.374, 9.811, 4.479], [1.806, 3.361, 10.008], [8.708, 9.912, 11.472], [3.874, 1.292, 7.127], [6.728, 0.928, 2.35], [7.392, 7.686, 6.19], [9.588, 7.598, 8.94], [7.7, 4.813, 1.779], [10.123, 0.935, 7.244], [2.183, 11.045, 0.836], [0.919, 8.194, 4.816], [7.812, 9.35, 4.204], [2.252, 3.761, 6.422], [10.073, 10.258, 8.705], [4.942, 10.751, 8.561], [10.278, 4.658, 2.33], [6.878, 0.995, 11.183], [4.537, 7.334, 11.263], [4.615, 0.696, 0.982], [5.97, 10.007, 5.618], [6.352, 10.191, 0.952], [10.12, 4.48, 9.031]], "Si": [[6.256, 0.295, 0.974], [10.578, 8.76, 8.456], [4.433, 0.768, 8.52], [9.629, 10.231, 1.271], [6.54, 8.573, 5.158], [9.039, 3.763, 1.793], [10.606, 4.787, 7.445], [9.315, 8.778, 3.779], [4.395, 7.271, 3.202], [5.051, 9.443, 9.496], [2.248, 3.811, 11.477], [1.199, 7.58, 10.237], [4.611, 5.803, 10.885], [11.448, 9.265, 5.562], [9.146, 11.35, 7.917], [1.489, 6.796, 4.216], [3.766, 6.822, 8.56], [8.216, 1.054, 2.999], [7.254, 9.191, 11.497], [0.709, 0.211, 0.805], [3.969, 2.068, 1.839], [7.118, 1.566, 9.667], [0.385, 4.718, 2.363]]}}, "structure_relaxed_by_dft": {"cubic_cell_side_angstrom": 11.479, "positions_angstrom": {"Al": [[3.487, 8.473, 0.5], [7.492, 10.816, 5.374], [9.005, 3.844, 10.269], [0.179, 0.698, 6.637], [1.936, 5.454, 6.904], [2.43, 2.062, 6.661], [10.11, 6.199, 9.81], [1.421, 1.79, 3.413], [5.835, 4.628, 1.837], [3.423, 11.413, 11.263], [0.783, 3.777, 5.303], [7.535, 6.034, 0.391], [1.521, 1.679, 9.601], [9.042, 7.181, 6.157]], "O": [[2.904, 2.476, 0.655], [0.814, 6.198, 2.839], [5.515, 7.752, 4.248], [1.268, 1.432, 7.862], [4.722, 5.675, 9.241], [3.201, 0.827, 9.72], [8.756, 5.567, 10.76], [11.099, 10.48, 0.791], [9.079, 11.475, 2.121], [8.72, 2.565, 2.837], [1.131, 5.604, 5.28], [3.397, 4.927, 11.473], [8.356, 10.502, 6.797], [3.948, 8.408, 2.155], [3.357, 6.373, 7.053], [4.489, 8.253, 8.553], [9.42, 5.679, 6.839], [8.072, 0.706, 4.545], [5.976, 5.18, 0.087], [3.06, 6.87, 4.051], [0.556, 8.604, 9.088], [8.062, 0.512, 8.937], [0.492, 1.089, 2.165], [10.94, 3.585, 6.402], [5.013, 5.918, 2.552], [9.506, 8.861, 2.188], [10.525, 8.429, 6.759], [5.615, 1.701, 9.041], [7.696, 3.028, 9.606], [9.361, 3.173, 0.341], [2.409, 6.81, 9.404], [0.463, 5.616, 7.796], [9.487, 7.325, 4.455], [5.148, 3.089, 1.999], [0.585, 1.003, 10.867], [1.859, 8.299, 11.466], [0.617, 10.534, 6.241], [3.139, 1.71, 3.153], [7.335, 7.696, 0.608], [4.102, 9.839, 10.808], [1.179, 1.684, 5.277], [1.052, 4.278, 0.97], [6.552, 9.195, 10.003], [0.861, 3.561, 3.517], [0.069, 6.528, 10.664], [10.345, 9.795, 4.471], [1.787, 3.361, 9.972], [8.693, 9.884, 11.44], [3.876, 1.303, 7.12], [6.705, 0.915, 2.37], [7.375, 7.674, 6.195], [9.567, 7.598, 8.955], [7.689, 4.793, 1.774], [10.091, 0.948, 7.244], [2.175, 11.033, 0.847], [0.914, 8.184, 4.828], [7.791, 9.325, 4.198], [2.248, 3.754, 6.41], [10.065, 10.255, 8.713], [4.947, 10.745, 8.539], [10.256, 4.657, 2.326], [6.889, 0.994, 11.19], [4.539, 7.324, 11.225], [4.602, 0.697, 0.97], [5.963, 10.001, 5.627], [6.336, 10.165, 0.955], [10.118, 4.475, 9.025]], "Si": [[6.238, 0.291, 0.987], [10.557, 8.754, 8.453], [4.418, 0.779, 8.52], [9.61, 10.202, 1.262], [6.518, 8.561, 5.166], [9.028, 3.747, 1.794], [10.592, 4.779, 7.436], [9.294, 8.752, 3.772], [4.391, 7.263, 3.192], [5.049, 9.433, 9.468], [2.237, 3.81, 11.441], [1.209, 7.568, 10.209], [4.613, 5.788, 10.855], [11.418, 9.258, 5.563], [9.122, 11.328, 7.913], [1.478, 6.793, 4.207], [3.77, 6.809, 8.527], [8.202, 1.04, 3.002], [7.238, 9.167, 11.478], [0.696, 0.211, 0.805], [3.953, 2.065, 1.825], [7.103, 1.564, 9.67], [0.382, 4.715, 2.355]]}}, "run_times": ["melt and quench on the learned potential PET-MAD-S 1.6, 2 runs (101 atoms): 3,307 to 3,477 s each on 4 vCPUs (Intel Xeon).", "r²SCAN+rVV10 relaxation in VASP, 6 runs (101 to 104 atoms): 193 to 705 s each on 16 vCPUs (AMD EPYC).", "r²SCAN response to a field in VASP, 4 runs (101 to 104 atoms): 672 to 1,822 s each on 16 vCPUs (AMD EPYC, Intel Xeon).", "r²SCAN response to a field in VASP (again, by damped steps, as the Born charges had missed their sum rule), 3 runs (101 to 104 atoms): 1,246 to 2,626 s each on 16 vCPUs (AMD EPYC, Intel Xeon).", "r²SCAN+rVV10 force constants in VASP, 4 runs (101 to 104 atoms): 459 to 952 s each on 16 vCPUs (AMD EPYC).", "r²SCAN+rVV10 elastic constants in VASP, 6 runs (101 to 104 atoms): 688 to 1,533 s each on 16 vCPUs (AMD EPYC).", "HSE06 levels in VASP, 4 runs (101 to 104 atoms): 104 to 144 s each on 16 vCPUs (AMD EPYC, Intel Xeon).", "r²SCAN optical spectrum in VASP, 4 runs (101 to 104 atoms): 333 to 836 s each on 16 vCPUs (AMD EPYC, Intel Xeon).", "melt and quench on the learned potential PET-MAD-S 1.6 (with VASP's single points, to correct its pressure), 4 runs (104 atoms): 5,694 to 7,646 s each on 4 vCPUs (AMD EPYC)."]}